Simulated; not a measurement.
{"formula": "MoPdPt6", "space_group": "P4/mmm", "property": "relaxed structure and formation energy", "method": {"name": "r²SCAN", "program": "our DFT code", "known_error": "On alloys and other crystals with few anions or none in our tests, it missed measured formation enthalpies by 0.05 eV per atom and volumes by 1.5% on average. Its competing phases and elements may have used any of our builds. Put on one zero, their energies agreed within 0.13 meV per atom in nine of ten, but about one magnetic run in fifty ended in another state."}, "notes": ["A learned potential took the relaxation's first steps, and DFT finished it. No distortion of lower symmetry was looked for, except any that an order of spins or orbitals brings, so the crystal may be unstable against one.", "The values with spin–orbit coupling rest on a further run, with no atom moved. All the others leave it out. In our tests on six compounds, our DFT code and VASP differed by 0.01 eV per atom on average in the coupling's effect on the formation energy.", "The hull is built from a list of measured and predicted phases of these elements, in the same method. Most of those were relaxed by a learned potential and then loosely by DFT, which in a few left the potential's cell as it was.", "In our tests the cohesive energies of 22 transition metals missed by 0.4 eV per atom on average, and a compound carries its elements' errors in proportion.", "The states at the Fermi level are averaged over about 0.1 eV.", "A label such as Pt1 counts that element's sites, in the structure's order.", "The formation energy is relative to bcc Mo, fcc Pd (ferromagnetic in r²SCAN, unlike the real metal; the moments lower that metal by about 10 meV per Pd atom) and fcc Pt.", "Our list of phases has no other structure of this formula, so none was compared."], "caution": "Some of these results are doubtful; see the notes after them.", "structure": {"cell": {"a": 3.932, "c": 7.851}, "sites": [["Mo", "1a", 0, 0, 0], ["Pd", "1b", 0, 0, 0.5], ["Pt", "1c", 0.5, 0.5, 0], ["Pt", "1d", 0.5, 0.5, 0.5], ["Pt", "4i", 0, 0.5, 0.2424]], "relaxed_in": "r²SCAN", "before_relaxation": {"source": "a calculated one from the Alexandria database", "space_group": "P4/mmm", "cell": {"a": 3.967, "c": 7.899}, "sites": [["Mo", "1a", 0, 0, 0], ["Pd", "1b", 0, 0, 0.5], ["Pt", "1c", 0.5, 0.5, 0], ["Pt", "1d", 0.5, 0.5, 0.5], ["Pt", "4i", 0, 0.5, 0.2427]]}}, "values": {"formation_energy_eV_per_atom": -0.203, "energy_above_hull_meV_per_atom": 0, "cohesive_energy_eV_per_atom": 5.68, "band_gap_eV": 0.0, "states_at_fermi_level_per_eV_per_atom": 0.87, "unenhanced_sommerfeld_coefficient_mJ_per_K2_per_mol_of_atoms": 2.06, "density_g_per_cm3": 18.79, "volume_Å3_per_atom": 15.17, "magnetic_order": "none", "formation_energy_with_spin_orbit_eV_per_atom": -0.193, "band_gap_with_spin_orbit_eV": 0.0, "states_at_fermi_level_with_spin_orbit_per_eV_per_atom": 0.88, "dimensions_of_bonding": 3, "is_polar": false, "nearest_neighbours_Å": {"Mo–Pt": 2.74, "Pt–Pt": 2.74, "Pd–Pt": 2.78}, "neighbours": {"Mo": "12 Pt (8 at 2.74 and 4 at 2.78 Å) [cuboctahedron]", "Pd": "12 Pt (4 at 2.78 and 8 at 2.82 Å) [cuboctahedron]", "Pt1": "8 Pt at 2.74 Å and 4 Mo at 2.78 Å [cuboctahedron]", "Pt2": "4 Pd at 2.78 Å and 8 Pt at 2.82 Å [cuboctahedron]", "Pt3": "2 Mo at 2.74 Å, 8 Pt (2 at 2.74, 4 at 2.78 and 2 at 2.82 Å) and 2 Pd at 2.82 Å [cuboctahedron]"}, "shortest_distances_of_other_pairs_Å": {"Mo–Pd": 3.93, "Mo–Mo": 3.93, "Pd–Pd": 3.93}, "lowest_mixture_of_other_formulas": [{"formula": "MoPt8", "space_group": "I4/mmm", "share_of_atoms": 0.656, "formation_energy_eV_per_atom": -0.194, "structure_is_from": "Alexandria"}, {"formula": "MoPd3Pt3", "space_group": "P6_3/m", "share_of_atoms": 0.292, "formation_energy_eV_per_atom": -0.201, "structure_is_from": "OQMD"}, {"formula": "MoPt4", "space_group": "I4/m", "share_of_atoms": 0.052, "formation_energy_eV_per_atom": -0.279, "structure_is_by_analogy": true}], "energy_above_that_mixture_meV_per_atom": -3}, "notes_on_the_results": {"notes": ["Weak moments appear on a coarse mesh of k-points, but not on the finest. That is from parallel spins. Another start keeps up to 0.16 μB on an atom in its final run, but isn't counted as lower."]}, "run_times": {"relaxation_and_ground_state": ["The learned potential PET-MAD, first guess at the structure, which DFT may not use (8 atoms): 10 s on 4 vCPUs (Intel Xeon).", "Our DFT code, r²SCAN single point, 16 runs: from 8 s (8 atoms, 294 k-points, light settings) to 74 s (8 atoms, 810 k-points, spin-polarised) on 4 vCPUs, summing to 7.4 min.", "Our DFT code, r²SCAN single point, 4 runs (16 atoms, spin-polarised): from 12 s (150 k-points, light settings) to 39 s (392 k-points) on 16 vCPUs (AMD EPYC), summing to 1.7 min.", "Our DFT code, r²SCAN relaxation, 5 runs: from 11 s (8 atoms, 784 k-points, 4 steps) to 56 s (16 atoms, 392 k-points, spin-polarised, 4 steps) on 16 vCPUs (AMD EPYC), summing to 2.6 min.", "Our DFT code, r²SCAN single point with band energies (8 atoms, 384 k-points, bands at 186 k-points): 16 s on 4 vCPUs (AMD EPYC).", "Our DFT code, r²SCAN single point with density of states (8 atoms, 144 k-points, 1,152-point k-mesh for the density of states): 15 s on 4 vCPUs (AMD EPYC).", "Our DFT code, r²SCAN+SOC single point with density of states (8 atoms, 144 k-points, 1,152-point k-mesh for the density of states): 16 s on 16 vCPUs (AMD EPYC).", "Together these used 1.8 vCPU-hours."]}}